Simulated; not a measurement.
{"formula": "Mg9Si5", "space_group": "R-3", "property": "relaxed structure and formation energy", "method": {"name": "r²SCAN", "program": "dft", "known_error": "On alloys and other crystals with few anions or none in our tests, it missed measured formation enthalpies by 0.05 eV per atom and volumes by 1.5% on average. Its competing phases and elements may have used any of our builds. Put on one zero, their energies agreed within 0.13 meV per atom in nine of ten, but about one magnetic run in fifty ended in another state."}, "notes": ["A learned potential took the relaxation's first steps, and DFT finished it. No distortion of lower symmetry was looked for, except any that an order of spins or orbitals brings, so the crystal may be unstable against one.", "The hull is built from a list of measured and predicted phases of these elements, in the same method. Most of those were relaxed by a learned potential and then loosely by DFT, which in a few left the potential's cell as it was.", "A label such as Mg1 counts that element's sites, in the structure's order.", "The formation energy is relative to hcp Mg and diamond Si."], "caution": "Some of these results are doubtful; see the notes after them.", "values": {"formation_energy_eV_per_atom": -0.127, "energy_above_hull_meV_per_atom": 69, "cohesive_energy_eV_per_atom": 2.89, "band_gap_eV": 0.33, "gap_is_direct": false, "least_direct_gap_eV": 0.57, "density_g_per_cm3": 2.18, "volume_Å3_per_atom": 19.56, "magnetic_order": "none", "dimensions_of_bonding": 3, "is_polar": false, "nearest_neighbours_Å": {"Si–Si": 2.5, "Mg–Si": 2.69}, "neighbours": {"Mg1": "4 Si at 2.69 to 2.81 Å and 8 Mg at 3.16 to 3.31 Å", "Mg2": "5 Si at 2.77 to 2.85 Å and 8 Mg at 3.18 to 3.31 Å", "Mg3": "4 Si at 2.69 to 2.81 Å and 8 Mg at 3.13 to 3.31 Å", "Si1": "1 Si at 2.50 Å and 6 Mg (3 at 2.69 and 3 at 2.77 Å)", "Si2": "1 Si at 2.50 Å and 6 Mg (3 at 2.69 and 3 at 2.77 Å)", "Si3": "9 Mg at 2.77 to 2.85 Å [tricapped trigonal prism]"}, "lowest_mixture_of_other_formulas": [{"formula": "Mg2Si", "space_group": "Fm-3m", "share_of_atoms": 0.964, "formation_energy_eV_per_atom": -0.204, "structure_is_from": "the Materials Project"}, {"formula": "Si", "share_of_atoms": 0.036}], "energy_above_that_mixture_meV_per_atom": 69}, "structure": {"cell": {"a": 12.355, "c": 12.43}, "sites": [["Mg", "18f", 0.073, 0.2344, 0.0822], ["Mg", "18f", 0.0764, 0.2272, 0.7514], ["Mg", "18f", 0.0757, 0.2338, 0.416], ["Si", "6c", 0, 0, 0.1478], ["Si", "6c", 0, 0, 0.3492], ["Si", "18f", 0.0011, 0.337, 0.2499]], "relaxed_in": "r²SCAN", "before_relaxation": {"source": "a guess, made by putting other elements into another crystal's structure, and relaxing or resizing it with learned potentials", "space_group": "R-3", "cell": {"a": 12.353, "c": 12.423}, "sites": [["Mg", "18f", 0.0729, 0.2344, 0.0819], ["Mg", "18f", 0.074, 0.2258, 0.7524], ["Mg", "18f", 0.0747, 0.2335, 0.4156], ["Si", "6c", 0, 0, 0.1457], ["Si", "6c", 0, 0, 0.3486], ["Si", "18f", 0.0016, 0.3367, 0.2497]]}}, "notes_on_the_results": {"notes": ["With a gap as narrow as this crystal's, r²SCAN can put the wrong valley lowest, as it does in Ge.", "Another structure of this formula, one from the Materials Project in space group P6_3/m, is level with the crystal, and has nearly the same volume.", "The relaxed crystal is itself among the listed phases, one built by analogy with a form of Mg₉Sn₅.", "No moments survive from a start with parallel spins.", "The band gap is indirect, from Γ to the zone-boundary point k = (0.5, 0.5, 0). The least direct gap lies at the zone-boundary point k = (0.5, 0.5, 0). Here k is in the reciprocal axes of the conventional cell.", "In r²SCAN, a gap as narrow as this crystal's is often half the real one, or less."]}, "run_times": {"relaxation_and_ground_state": ["The learned potential PET-MAD, first guess at the structure, which DFT may not use (28 atoms): 11 s on 4 vCPUs (Intel Xeon).", "r²SCAN single point, 2 runs (28 atoms): 7 s (3×3×3 k-mesh, spin-polarised) and 9 s (81 k-points) on 16 vCPUs.", "r²SCAN relaxation (28 atoms, 54 k-points, 4 steps): 10 s on 16 vCPUs (Intel Xeon).", "r²SCAN single point with band energies, 2 runs (28 atoms, 54 k-points): 12 s (bands at 33 k-points) and 14 s (bands at 63 k-points) on 16 vCPUs (AMD EPYC).", "Together these used 15 vCPU-minutes."]}}